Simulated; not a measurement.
{"formula": "WRu3", "space_group": "P-6m2", "property": "dilute substitutional solute", "of": {"solute": "As"}, "method": {"name": "r²SCAN supercell, relaxed in a fixed cell and corrected for its strain", "program": "dft", "known_error": "In pure non-magnetic metals, plain r²SCAN missed 22 measured heats of solution by 0.13 eV on average and up to 0.5, 32 changes of volume by 0.6 Å³ and up to 3.8, with transition metals' the worst, and 18 bindings with a vacancy by 0.07 eV and up to 0.2, and all three heats at saturation were 0.3 to 0.7 eV too high; no compound was checked."}, "notes": ["One atom of As took the place of one of W or Ru in a supercell of 48 atoms that repeats every 9.5 Å, and the atoms were relaxed in the fixed cell. Each of three unlike sites was calculated.", "No site between the atoms was calculated. Each relaxation kept its starting symmetry, so a lower form with less would have been missed. Zero-point motion and the entropy of vibrations are left out.", "An element's sites are numbered in the order in which the structure lists them.", "The values leave out spin–orbit coupling."], "caution": "The crystal's structure or ground state is in some doubt; see the notes after the results.", "structure": {"cell": {"a": 2.737, "c": 8.707}, "sites": [["W", "1a", 0, 0, 0], ["Ru", "1b", 0, 0, 0.5], ["Ru", "2h", "1/3", "2/3", 0.2563]], "relaxed_in": "r²SCAN", "starting_structure": "an ordered model of a disordered alloy, made by putting other elements into a structure from the Materials Project or the Crystallography Open Database and relaxing it with the learned potential PET-OMat"}, "values": {"replaces": "W", "heat_of_solution_from_its_element_eV": 0.02, "chemical_potential_of_the_replaced_atom_for_that_heat_from_its_element_eV": 0.0, "heat_of_solution_at_saturation_eV": 0.66, "change_of_volume_Å3_per_solute_atom": -1.3}, "ground_state": {"method": "r²SCAN", "program": "dft", "energy_above_hull_meV_per_atom": 131, "magnetic_order": "none"}, "notes_on_the_results": {"notes": ["Its heat of solution on W is 0.02 eV, counted from black As (space group Cmce, not its usual form). That is for the growth of the host that favours the solute most, with a chemical potential, counted from the element at 0 K, of 0.00 eV for W, in equilibrium with solid W₃Ru₁₃ from our own calculations. It would be 0.04 eV on Ru1 and 0.40 eV on Ru2, in the growth that favours each. At saturation the heat on W is 0.66 eV, with chemical potentials, counted from the elements at 0 K, of −0.64 eV for As and 0.00 eV for W, in equilibrium with solid W₃Ru₁₃ from our own calculations and solid RuAs₂ from the Materials Project. That heat depends on how stable solid W₃Ru₁₃ really is, for which only a predicted structure was used. The higher that is, the less dissolves. The host lies 128 meV per atom above its competing phases, which set the chemical potentials. Its own atoms' are on average that much higher, and one element's may be several times that, which would shift the heats.", "Relaxing moves the nearest atoms: 6 Ru by 0.06 Å outwards on average; 6 W by 0.04 Å inwards on average. By the cell's stress and the host's bulk modulus, each atom of As would shrink the crystal by 1.3 Å³, or 9% of a mean atom's volume. No moment was put on the solute.", "The remaining notes are on the crystal's structure and ground state.", "The crystal lies 131 meV per atom above another structure of this formula, one from the Materials Project in space group P6_3/mmc."]}, "run_times": {"this_property": ["Choice of a supercell: 4 s on 16 vCPUs (AMD EPYC).", "r²SCAN single point, 3 runs (4 atoms, 2,592 k-points): 16 to 19 s each on 4 vCPUs (AMD EPYC), summing to 53 s.", "r²SCAN single point, 6 runs (48 atoms): from 42 s (25 k-points, spin-polarised) to 2.8 min (6×6×6 k-mesh) on 16 vCPUs (AMD EPYC), summing to 9.0 min.", "r²SCAN relaxation in a fixed cell, 6 runs (48 atoms, 25 k-points): from 27 s (4 steps) to 55 s (6 steps) on 16 vCPUs (AMD EPYC), summing to 3.6 min.", "Together these used 3.4 vCPU-hours.", "Its runs, timed or not, include those on the perfect crystal, but not any shared ones behind its elements' energies and its competing phases."]}}